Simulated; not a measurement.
{"formula": "KY(NH2)4", "space_group": "C2/c", "property": "band gap under pressure", "method": {"name": "r²SCAN, from cells of slightly less and more volume with the shape and atoms relaxed, at 0 K", "program": "dft", "known_error": "In our tests of r²SCAN on nine mostly stiff crystals without moments, the gap's dE/d ln V was on average 1.0 eV from the measured one and its dE/dP 7 meV per GPa, though a soft crystal's error per GPa can be many times that."}, "notes": ["The remaining notes are on the crystal's structure and ground state.", "The gap in r²SCAN is typically 20 to 30% too narrow, by our tests."], "caution": "Some of these results are doubtful; see the notes after them.", "values": {"gap_slope_with_pressure_meV_per_GPa": 186, "gap_slope_with_log_volume_eV": -3.22, "least_direct_gap_slope_with_log_volume_eV": -2.72, "hydrostatic_bulk_modulus_GPa": 17.3}, "structure": {"cell": {"a": 7.233, "b": 16.556, "c": 5.931, "beta": 120.32}, "sites": [["K", "4e", 0, 0.1945, 0.25], ["Y", "4e", 0, 0.434, 0.25], ["N", "8f", 0.2137, 0.4544, 0.7115], ["N", "8f", 0.2115, 0.3349, 0.2036], ["H", "8f", 0.1355, 0.0224, 0.2051], ["H", "8f", 0.1406, 0.1483, 0.7607], ["H", "8f", 0.1488, 0.3059, 0.0282], ["H", "8f", 0.216, 0.416, 0.8477]], "relaxed_in": "r²SCAN", "starting_structure": "a calculated one from the Materials Project"}, "ground_state": {"method": "r²SCAN", "program": "dft", "energy_above_hull_meV_per_atom": 0, "band_gap_eV": 3.32, "magnetic_order": "none"}, "notes_on_the_results": {"notes": ["With 2% less and more volume (steps of 0.02 in ln V), and the shape and atoms relaxed, the pressure changes by +0.37 and −0.32 GPa, which is a bulk modulus of 17.3 GPa. Each 1% of volume changes a by 0.40%, b by 0.27% and c by 0.32%, and the angles too.", "The r²SCAN gap changes by +66 meV when squeezed and by −63 meV when stretched, so dE/d ln V is −3.22 eV and dE/dP is 185.7 meV per GPa.", "The least direct gap changes by +56 meV when squeezed and by −53 meV when stretched, so its dE/d ln V is −2.72 eV and its dE/dP is 156.8 meV per GPa.", "Its elastic constants didn't settle whether the structure is mechanically stable, and these results are for it with its symmetry kept."]}, "run_times": {"this_property": ["r²SCAN relaxation in a fixed cell, 9 runs (28 atoms, 175 k-points): from 13 s (2 steps) to 29 s (6 steps) on 16 vCPUs (AMD EPYC), summing to 2.8 min.", "r²SCAN single point with band energies, 3 runs (28 atoms): from 8 s (40 k-points, bands at 60 k-points) to 9 s (40 k-points, bands at 58 k-points) on 16 vCPUs (AMD EPYC), summing to 25 s.", "Together these used 52 vCPU-minutes."]}}